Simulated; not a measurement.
{"formula": "Cs3Li2Br5", "space_group": "Imm2", "property": "spin–orbit splittings at the band edges", "method": {"name": "r²SCAN with spin–orbit coupling", "program": "dft", "known_error": "In our tests on 11 semiconductors with no atom heavier than tellurium, r²SCAN's split-off energies were typically 5% under the measured ones (in Carrier and Wei, arXiv:cond-mat/0403409), while its gaps are usually too narrow, and its spin splittings have had only one test against measurement (Sakano et al., arXiv:1205.3005)."}, "notes": ["The bands, and so the gap, were made self-consistent with spin–orbit coupling, with no atom moved.", "The remaining notes are on the crystal's structure and ground state.", "The gap of a halide in r²SCAN+rVV10 is typically 25 to 35% too narrow, by our tests."], "values": {"r²SCAN_gap_without_the_coupling_eV": 5.19, "r²SCAN_gap_with_the_coupling_eV": 5.11, "valence_top_at": "Γ", "conduction_bottom_at": "Γ", "valence_spin_splitting_meV": 0, "valence_spin_splitting_coefficient_α_eV_Å": "under 0.05", "conduction_spin_splitting_meV": 0, "conduction_spin_splitting_coefficient_α_eV_Å": "under 0.05"}, "structure": {"cell": {"a": 4.355, "b": 25.077, "c": 6.039}, "sites": [["Cs", "2a", 0, 0, 0], ["Cs", "4d", 0, 0.1211, 0.4972], ["Li", "4d", 0, 0.2838, 0.4681], ["Br", "2b", 0, 0.5, 0.0012], ["Br", "4d", 0, 0.2637, 0.055], ["Br", "4d", 0, 0.3824, 0.5045]], "relaxed_in": "r²SCAN+rVV10", "starting_structure": "a calculated one from the Alexandria database"}, "ground_state": {"method": "r²SCAN+rVV10", "program": "dft", "energy_above_hull_meV_per_atom": 0, "magnetic_order": "none"}, "notes_on_the_results": {"notes": ["Without the coupling, neither edge is a threefold level that lies clear of the other bands, so no split-off energy is given.", "Spins at the valence edge: the band's two branches lie within 1 meV of each other. Near Γ they have no splitting that is linear in k, or one with a coefficient under 0.05 eV Å. The fit gives about 0.016, which is too small to be resolved here.", "Spins at the conduction edge: the band's two branches lie within 1 meV of each other. Near Γ they have no splitting that is linear in k, or one with a coefficient under 0.05 eV Å."]}, "run_times": {"this_property": ["r²SCAN single point, 2 runs (10 atoms): 12 s (120 k-points) and 15 s (36 k-points) on 4 vCPUs (Intel Xeon).", "r²SCAN single point with band energies, 2 runs (10 atoms, 36 k-points): 8 s (bands at 4 k-points) and 19 s (bands at 50 k-points) on 4 vCPUs (Intel Xeon).", "r²SCAN+SOC single point with band energies (10 atoms, 36 k-points, with a search for the band edges over many further k-points): 21 s on 16 vCPUs (Intel Xeon).", "Together these used 9.2 vCPU-minutes."]}}